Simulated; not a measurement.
{"formula": "Ta5Si3", "space_group": "I4/mcm", "property": "optical response and colour of a metal", "method": {"name": "r²SCAN", "program": "dft", "known_error": "In our tests on 21 metals, its reflectance near 633 nm missed the measured one by 4 percentage points in the median, but by 19 to 28 in copper, TiN and AuAl₂, and in an earlier test by 38 in VN."}, "notes": ["The spectrum is that of independent particles, without local fields or spin–orbit coupling. The free electrons' damping isn't calculated, but taken as 0.1 eV. The transitions between bands are smeared by 0.1 eV, and their lifetimes, which would smooth peaks and dips, are left out.", "A reflectance is a flat surface's at normal incidence, and the colour is that of its mirror reflection in daylight. They and ε are means over polarisations. The film is free-standing and has that mean ε, and the sunlight is AM1.5G. The sphere is far smaller than the wavelength, and a value for a range is a mean over photon energy.", "The lowest plasmon is taken as the first energy at which ε₁ rises through zero with an ε₂ under 2, or under 5 if that zero is sharp. The strongest peak of energy loss can lie far higher. Over 8 eV ε₁ often grazes zero, so the plasmon can be many eV wide, and another zero could have counted. Its energy hasn't been tested against measurement.", "The remaining notes are on the crystal's structure and ground state.", "A real form can lie above another if it is made at high pressure or temperature. DFT can also misrank two forms, as r²SCAN puts rutile above anatase, and hcp Co above bcc."], "caution": "The crystal's structure or ground state is in some doubt; see the notes after the results.", "structure": {"cell": {"a": 9.957, "c": 5.094}, "sites": [["Ta", "4b", 0, 0.5, 0.25], ["Ta", "16k", 0.075, 0.2198, 0], ["Si", "4a", 0, 0, 0.25], ["Si", "8h", 0.1653, 0.6653, 0]], "relaxed_in": "r²SCAN", "starting_structure": "a measured one from the Crystallography Open Database"}, "values": {"unscreened_plasma_energy_of_free_electrons_eV": 2.61, "least_unscreened_plasma_energy_over_polarisations_eV": 2.46, "polarisation_of_plasmon_and_onset": "along c", "lowest_plasmon_eV": 21.44, "interband_onset_eV": null, "reflectance_percent": {"450 nm": 51, "550 nm": 52, "633 nm": 53, "650 nm": 53}, "permittivity_at_633_nm": {"ε1": 6.6, "ε2": 24}, "interband_ε2": {"0.5 eV": 71, "0.75 eV": 49, "1 eV": 41, "1.25 eV": 30, "1.5 eV": 25, "2 eV": 24, "3 eV": 17, "5 eV": 11}, "colour_CIELAB": {"L*": 78, "a*": 1, "b*": 2, "C*": 2}, "sunlight_absorbed_by_an_opaque_piece_percent": 44, "daylight_through_a_10_nm_film_percent": 20, "width_of_hyperbolic_range_eV": 0.0, "absorption_of_a_small_sphere_in_water_um2_per_um3": {"400 to 700 nm": 12, "700 to 1350 nm": 4.6}, "mean_interband_ε2_from_800_to_2500_nm": 41}, "ground_state": {"method": "r²SCAN", "program": "dft", "energy_above_hull_meV_per_atom": 53, "magnetic_order": "none"}, "notes_on_the_results": {"notes": ["The free electrons' plasma energy is 2.61 eV (2.5 across c and 2.9 along c). The plasmon is given for light polarised along c, where the crystal conducts best. That polarisation's ε₁ first rises through zero at 0.92 eV, but with an ε₂ of 42 that is too damped to count as a plasmon. The lowest zero that is sharp, or has little loss, is the plasmon at 21.44 eV.", "For light polarised along c, the ε₂ of the transitions between bands is already over 1 at 0.3 eV, the lowest energy that is looked at, so no onset is given. A clear window, in which it stays under 1 just above the plasmon, is looked for only where the plasmon lies under 5 eV.", "At 633 nm, depending on the polarisation, it reflects 54% across c and 51% along c, a contrast of 3 points.", "The absorption of a small sphere of it in water has no strong, clear peak between 0.5 and 5 eV, but rises to 42 μm² per μm³ by 5 eV. The sphere's plasmon needs ε₁ near −3.5 and a small ε₂.", "From 3.81 eV to 5.10 eV, ε₁ is negative for one polarisation and positive for another, and that is the widest of several such stretches. But to count as hyperbolic it has to be larger in size than ε₂ in both, and no such range is 0.05 eV wide. Within that stretch it comes nearest at 4.44 eV, where ε is 1.9 + 13i across c and −2.2 + 15i along c.", "The remaining notes are on the crystal's structure and ground state.", "The crystal lies 53 meV per atom above another structure of this formula, a measured one (COD 1528331) in space group I4/mcm too but with its atoms arranged differently.", "Spin–orbit coupling takes the ground state's density of states at the Fermi level from 0.42 to 0.33 per eV per atom."]}, "run_times": {"this_property": ["r²SCAN single point with independent-particle optics (16 atoms, 320 k-points, 126 empty bands): 68 min on 4 vCPUs (AMD EPYC)."]}}